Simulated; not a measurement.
{"formula": "Mn2TiSe3", "space_group": "Pm", "property": "magnetic ground state among collinear orders", "method": {"name": "r²SCAN+rVV10", "program": "dft", "known_error": "On metals of V to Ni other than oxides and halides in our tests, it told rightly whether a magnet has a net moment or is an antiferromagnet in 82 of 96, made strong magnets' net moments 14% too large on average, and gave moments to 13 of 22 that have no magnetic order. Its competing phases and elements may have used any of our builds. Put on one zero, their energies agreed within 0.13 meV per atom in nine of ten, but about one magnetic run in fifty ended in another state."}, "notes": ["The moments are spins alone, and a site's is that within a sphere whose radius is about 0.4 of its atom's shortest bond.", "A label such as Mn3 counts that element's sites, in the structure's order.", "Plain r²SCAN's moments in the antiferromagnetic metals that we tested were about right where the measured ones are large, but 1 to 2 μB too high where those are about 2 μB or less. Plain r²SCAN also gives moments, small or large, to many metals that have no magnetic order.", "Without a U, r²SCAN+rVV10 can turn an insulating sulfide or selenide with moments into a metal, as r²SCAN did GaV₄S₈ in our tests, though most such metals had no gap in HSE06 either.", "r²SCAN's large moments on Mn made several metals' volumes over 5% too large in our tests."], "caution": "Some of these results are doubtful; see the notes after them.", "structure": {"cell": {"a": 6.855, "b": 3.703, "c": 9.629, "beta": 84.94}, "sites": [["Mn", "1a", 0, 0, 0], ["Mn", "1a", 0.3955, 0, 0.3792], ["Mn", "1b", 0.2217, 0.5, 0.8152], ["Mn", "1b", 0.8168, 0.5, 0.4263], ["Ti", "1a", 0.9466, 0, 0.6951], ["Ti", "1b", 0.2607, 0.5, 0.1143], ["Se", "1a", 0.0503, 0, 0.2546], ["Se", "1a", 0.3878, 0, 0.9377], ["Se", "1a", 0.6398, 0, 0.5754], ["Se", "1b", 0.5728, 0.5, 0.2367], ["Se", "1b", 0.8345, 0.5, 0.875], ["Se", "1b", 1.1621, 0.5, 0.5623]], "relaxed_in": "r²SCAN+rVV10", "starting_structure": "a calculated one from the Alexandria database"}, "values": {"magnetic_order": "antiferromagnetic", "kind_of_order_is_decided_in_this_method": true, "net_moment_μB_per_formula_unit": 0.0, "site_moments_μB": {"Mn3": [3.84, -3.84], "Mn4": [4.25, -4.25], "Mn1": [3.8, -3.8], "Mn2": [4.21, -4.21], "Ti2": [0.96, -0.96], "Ti1": [0.81, -0.81], "Se5": [0.07, -0.07], "Se3": [0.04, -0.04], "Se2": [0.06, -0.06]}, "list_of_orders": [{"order": "the ground state's order (spins opposed in none of the Mn–Mn pairs at 2.87 Å, all at 3.64 Å, all at 4.24 Å, all at 4.59 Å and none at 4.83 Å)", "energy_meV_per_magnetic_atom": -13.3}, {"order": "spins opposed in none of the Mn–Mn pairs at 2.87 Å, none at 3.64 Å, all at 4.24 Å, all at 4.59 Å and none at 4.83 Å", "energy_meV_per_magnetic_atom": -11.0}, {"order": "spins opposed in none of the Mn–Mn pairs at 2.87 Å, all at 3.64 Å, none at 4.24 Å, none at 4.59 Å and none at 4.83 Å", "energy_meV_per_magnetic_atom": -2.3}, {"order": "parallel spins on Mn with Ti opposed", "energy_meV_per_magnetic_atom": 0}, {"order": "spins opposed in all of the Mn–Mn pairs at 2.87 Å, all at 3.64 Å, all at 4.24 Å, all at 4.59 Å and none at 4.83 Å", "energy_meV_per_magnetic_atom": 31}]}, "ground_state": {"method": "r²SCAN+rVV10", "program": "dft", "energy_above_hull_meV_per_atom": 154}, "notes_on_the_results": {"notes": ["By their coarse meshes of k-points, the list's energies can be several meV off.", "The crystal's relaxation moved far from the starting structure.", "The crystal's strongest bonds, judged by their lengths, formed layers before its relaxation, and now form a three-dimensional network.", "Spins are opposed in all of the Mn1–Ti2 pairs at 2.86 Å and in none of the Mn1–Mn3 pairs at 2.90 Å. The pairs that Se bridges at over 140° are Mn–Se–Ti at 5.05 to 5.55 Å (162 to 175°), all parallel.", "This is the lowest state found from 33 collinear starts. The list's distances and energies, per Mn or Ti atom, are from rougher runs with fewer k-points, on the structure relaxed from parallel spins. With the two compared states relaxed and with the full k-points, this state lies 18.0 meV per Mn or Ti atom below the state whose large Mn spins are parallel. The list leaves out further states, from +1.1 up."]}}